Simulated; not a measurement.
{"formula": "MgAuAl", "space_group": "P-62m", "property": "orbital make-up of the electronic states", "method": {"name": "r²SCAN, with Löwdin's projections of the states", "program": "our DFT code", "known_error": "In our tests on 61 crystals, our DFT code and VASP agreed within 0.05 eV on a centre and 1 point on a share nine times in ten, but another choice of orbitals often changes a share by 10 to 60% of itself, and typically moves a centre by 0.1 eV, or by 0.3 for an early metal's d and 0.7 for a metal's p."}, "notes": ["Our DFT code projects the states on free atoms' orbitals, made orthogonal by Löwdin's method, and our own script averages over energy, so counts and shares are approximate.", "A shell's centre is the mean energy of the middle 80% of its filled states, over all its element's atoms, and its marks are the means around their 10% and 90% points. Its count includes its share of the bonds, so a formally empty shell has one too.", "Energies are from the Fermi level, and states are counted down to −12 eV, or −17 for Al 3p. A shell may have gaps between its marks, so its centre is a mean and needn't be a level. Weight in a distant band can pull a mark far out, and the centre too.", "Densities of states are of both spins, and are converged to about 5%, except beside narrow peaks and in dips. Those at the Fermi level are averaged over about 0.1 eV, so beside a steep edge they take in its tail.", "These states are calculated without spin–orbit coupling, which would split Au 5d."], "caution": "Some of these results are doubtful; see the notes after them.", "values": {"filled_shells": {"Au 5d": {"electrons_per_atom": 9.7, "centre_eV": -5.81, "lower_mark_eV": -6.7, "upper_mark_eV": -4.8}, "Al 3p": {"electrons_per_atom": 2.8, "centre_eV": -3.8, "lower_mark_eV": -7.7, "upper_mark_eV": -0.6}}, "states_at_the_fermi_level_per_eV_per_atom": 0.37, "mean_states_per_eV_per_atom_in_ranges_from_the_fermi_level": {"−1.5 to 0 eV": 0.32, "−0.3 to 0 eV": 0.31, "0 to 0.3 eV": 0.37, "0 to 1.5 eV": 0.33}, "shares_at_the_fermi_level_percent": {"Al 3p": 49, "Au 5d": 8, "the rest": 44}, "states_at_the_fermi_level_per_eV_per_atom_of_its_element": {"Au 5d": 0.085, "Al 3p": 0.54}}, "structure": {"cell": {"a": 6.745, "c": 4.114}, "sites": [["Mg", "3f", 0.4151, 0, 0], ["Au", "1a", 0, 0, 0], ["Au", "2d", "1/3", "2/3", 0.5], ["Al", "3g", 0.7551, 0, 0.5]], "relaxed_in": "r²SCAN", "starting_structure": "a calculated one from the Alexandria database"}, "ground_state": {"method": "r²SCAN", "program": "our DFT code", "energy_above_hull_meV_per_atom": 32, "magnetic_order": "none"}, "notes_on_the_results": {"notes": ["Within 1.5 eV of the Fermi level the density of states, per eV and atom and averaged over about 0.1 eV, is highest (0.42) at +0.05 eV. Within 1.5 eV of the Fermi level it is lowest (0.24) at the upper end of that range.", "The rest of the states lies in shells that aren't named, such as most elements' outer s, or in no orbital, as between the atoms. At the Fermi level it is so large that the named shells are a poor description. Most metals' empty p shells aren't projected on, so their neighbours' counts and shares take in part of that weight.", "The remaining notes are on the crystal's structure and ground state.", "The crystal lies 32 meV per atom above another structure of this formula, one built by analogy with a form of CaAuAl, in space group Pnma."]}, "run_times": {"this_property": ["Our DFT code, r²SCAN single point with density of states (9 atoms, 324 k-points, 1,936-point k-mesh for the density of states): 79 s on 4 vCPUs (Intel Xeon)."]}}